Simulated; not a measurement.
{"formula": "Na2PdF6", "space_group": "P321", "property": "effective masses", "method": {"name": "r²SCAN without spin–orbit coupling or phonons, as the bare bands' conductivity masses, averaged over each edge's carriers at 300 K", "program": "The DFT code and BoltzTraP2 26.3.1"}, "notes": ["A carrier's mass is the harmonic mean over directions.", "The distance to the next band is the least at one k-point, among the states within 0.1 eV of the edge.", "A density-of-states mass gives the effective density of states at 300 K, and can lie under the conductivity mass where a band isn't parabolic.", "Values are capped at 50 mₑ. A heavier mass is only rough, and the interpolation's noise can make it far too light.", "The remaining notes are on the crystal's structure and ground state.", "In our tests on compounds of Rh, Ir, Pd, Pt or Au with oxygen or a halogen, the gap in r²SCAN was typically 30 to 50% narrower than HSE06's, which may itself be too wide."], "caution": "Some of these results are doubtful; see the notes after them.", "values": {"electron_mass_mₑ": "over 50", "electron_masses_by_direction_mₑ": {"in the ab plane": "over 50", "along c": 39}, "electron_density_of_states_mass_mₑ": 38, "effective_density_of_conduction_states_at_300_K_per_cm3": 6e+21, "conduction_bottom_at": "L", "distance_to_the_next_conduction_band_eV": 0.0, "hole_mass_mₑ": 13, "hole_masses_by_direction_mₑ": {"in the ab plane": 32, "along c": 6.0}, "hole_density_of_states_mass_mₑ": 11, "effective_density_of_valence_states_at_300_K_per_cm3": 9.2e+20, "valence_top_at": "A", "distance_to_the_next_valence_band_eV": 0.0}, "structure": {"cell": {"a": 9.215, "c": 5.134}, "sites": [["Na", "3e", 0.3691, 0, 0], ["Na", "3f", 0.7034, 0, 0.5], ["Pd", "1a", 0, 0, 0], ["Pd", "2d", "1/3", "2/3", 0.5038], ["F", "6g", 0.0931, 0.1993, 0.7927], ["F", "6g", 0.1368, 0.5871, 0.7161], ["F", "6g", 0.221, 0.469, 0.2922]], "relaxed_in": "r²SCAN", "starting_structure": "a calculated one from the Materials Project"}, "ground_state": {"method": "r²SCAN", "program": "dft", "energy_above_hull_meV_per_atom": 0, "magnetic_order": "none"}, "notes_on_the_results": {"notes": ["Electrons, whose edge lies at L: 220 mₑ in the ab plane and 38.9 along c, with a harmonic mean of 86. Their density-of-states mass, with all bands and valleys, is 38.4 mₑ. At the edge's own wavevector, the next band lies 0.02 eV higher. Among the states within 0.1 eV of the edge, that vertical distance falls to zero."], "on_the_method": {"known_error": "We have no test on bands as narrow as its electrons' and holes', whose masses depend strongly on the functional, and whose real carriers often hop as small polarons."}}, "run_times": {"this_property": ["r²SCAN single point with band energies, 4 runs (27 atoms, 36 k-points): from 13 s (bands at 27 k-points) to 2.3 min (bands at 320 k-points) on 16 vCPUs (Intel Xeon), summing to 4.9 min.", "BoltzTraP2, band interpolation and Boltzmann transport (27 atoms, 15 bands, 72 irreducible k-points): 9 s on 4 vCPUs (AMD EPYC).", "Together these used 78 vCPU-minutes."]}}